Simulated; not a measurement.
{"formula": "Sc2HfCu4Ge4", "space_group": "Immm", "property": "Bader charges", "method": {"name": "r²SCAN, with Bader's analysis of the density", "program": "our DFT code", "known_error": "In our tests on over 100 crystals, our DFT code's and VASP's mean charges of an element differed by 0.01 e in the median, and by about 0.3 e at most, in perchlorates, where our DFT code's match a calculation with all the electrons."}, "notes": ["Sites are numbered by element in the order of the structure's list, and are given only where an element's atoms differ by 0.05 e or more.", "A Bader charge is not an oxidation state: in a salt it's usually smaller, and in an alloy it also counts how the atoms share the space.", "Our own script averages the atoms' charges, and gives any maximum of the density on a bond between two like atoms of a non-metal or metalloid to those atoms.", "Electrons between the atoms, as in an electride, count as an atom's unless the density has a maximum there.", "The values leave out spin–orbit coupling."], "structure": {"cell": {"a": 4.004, "b": 6.491, "c": 13.182}, "sites": [["Sc", "4i", 0, 0, 0.3739], ["Hf", "2b", 0, 0.5, 0.5], ["Cu", "8l", 0, 0.1929, 0.1724], ["Ge", "4g", 0, 0.3023, 0], ["Ge", "4j", 0.5, 0, 0.2166]], "relaxed_in": "r²SCAN", "starting_structure": "a calculated one from the Open Quantum Materials Database"}, "values": {"mean_charges_e": {"Sc": 1.56, "Hf": 1.59, "Cu": -0.25, "Ge": -0.93}, "charges_of_unlike_sites_e": {"Ge1": -1.16, "Ge2": -0.7}, "mean_basin_volumes_Å3": {"Sc": 11.1, "Hf": 15.3, "Cu": 13.6, "Ge": 19.9}}, "ground_state": {"method": "r²SCAN", "program": "our DFT code", "energy_above_hull_meV_per_atom": 8, "magnetic_order": "none"}, "run_times": {"this_property": ["Our DFT code, r²SCAN single point with Bader charges (11 atoms, 480 k-points): 59 s on 4 vCPUs (AMD EPYC)."]}}